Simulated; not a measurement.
{"step": "AlH3Br* + TiBr3* → TiHBr3* + AlH2Br*", "face": "γ-TiAl(110)", "about": "Part of a network of reactions for the thermal atomic layer deposition of TiAl on itself. The slab was cut from the crystal at rev-vdW-DF2's lattice (a = 2.808, c = 4.064 Å), and is 8.4 Å thick, with its lowest 57% of atoms held and Al outermost. Its indices are those of the usual four-atom cell, whose a is √2 times that one. In rev-vdW-DF2 it had the lowest surface energy, by only 1 to 3%, of 8 endings of 5 low-index faces that aren't polar, each in its smallest cell, at chemical potentials midway between those of the film's equilibria with its two neighbouring solids. In rev-vdW-DF2's tests of this slab with Cl, CO and an adatom, a finer k-mesh than the energies' moved an energy of adsorption by up to 0.02 eV (1.3%), a wider cell (where the site was the same) by 0.02 eV (1.4%), and more held layers by 0.09 eV (6.0%), where the percentages are of those energies' mean size. The film is taken to be this form of the crystal, though it may grow in another, or be amorphous. The clean slab has no moment in rev-vdW-DF2, but r²SCAN+rVV10 has a magnetic state that is 5 meV an atom lower, which isn't used.", "method": "Plane-wave PAW DFT in our DFT code. rev-vdW-DF2 made the structures and vibrations, from starts that learned potentials proposed, and r²SCAN+rVV10, optB88-vdW and RPBE are single points on those structures. optB88-vdW is close kin to rev-vdW-DF2, so their agreement shows little, and RPBE has no dispersion, so it binds large fragments too weakly. A star marks what is adsorbed. Each fragment is alone in its cell on a clean face, where a film that grows is crowded and rough. Energies are electronic, with no zero-point energy unless they say so. The slab is Al48Ti36, with its lowest 48 atoms held, in a cell of 1.37 nm² by 25 Å, with a dipole correction. Its k-mesh is 2×2 shifted for structures and 3×3 for energies, which are extrapolated from a Gaussian smearing of 0.2 eV. Each energy had a search for lower electronic states. rev-vdW-DF2's also tested for a magnet, and the other methods have spin only where it found one. Wavenumbers are with the slab held still, so by the reduced mass the stretch of a bond to one of its atoms is too low, by up to about half where that atom is much the lighter. Reactants and products are each at their lowest found, and apart, from runs that aren't among those timed here. Atoms count as bonded within 1.22 times the sum of their covalent radii plus 0.1 Å, and hollows of different stacking aren't told apart.", "search": "The learned potential PET-MAD began 18 scans and 40 guesses with the bonds half made, and refined the lowest, which it also tried at 24 other places. Another learned potential climbed from 32 copies of the lowest tops. DFT tried 3 of the lowest paths, and a lower one may exist. Moves between sites and conformers are taken to be faster than the step. One calculator jumped between all these structures, which is the likely cause of any warning on its trajectory's energy.", "known_errors": ["Against 15 barriers of small molecules on Ru, Rh, Ir and NiAl, derived from measurements (three are those of functionals that match molecular beams, one of them RPBE), the mean absolute error was 0.41 eV (46% of the mean size) in rev-vdW-DF2, 0.50 (55%) in r²SCAN+rVV10, 0.35 (39%) in optB88-vdW and 0.16 (18%) in RPBE. On average rev-vdW-DF2 put the 7 from the gas 0.56 eV (77%) too low, the 5 splittings on the surface 0.29 eV (31%) too low and the 3 recombinations 0.28 eV (22%) too high. In rev-vdW-DF2, 29 differences between them of over 0.2 eV (0.87 on average) were 58% off, and 86% had the right sign. So rev-vdW-DF2 missed our pass mark (0.2 eV and 25%, with differences under 50% off and 85% right in sign). RPBE met it. Trends between faces are barely tested. No measured case had a halogen, a precursor or a large ligand, or was on Mo or a silicide.", "In all 26 whole reactions that were checked against tabulated enthalpies (of metal halides, carbonyls and RuO₄), all four methods put the way from the gaseous precursor to the film too far uphill, by a mean 1.6 to 1.9 eV a molecule (47% to 57% of the mean size). Their spread doesn't show this error, and how it's shared among the steps is unknown.", "A random 162 steps were searched again on PET-MAD alone, about three times as hard and from another seed. In rev-vdW-DF2 its top was over 0.1 eV lower (about 14% of a typical barrier) in 24, and that much higher in 11. Only 10 of the lower ones were converged saddles that lead to the products, and those were at most 0.5 eV lower.", "As a test of the program alone, VASP made r²SCAN+rVV10 single points on the same structures for 1099 steps of smaller fragments without spin. Its barriers differed from our DFT code's by a mean 0.004 eV (0.6% of their mean size), and by at most 0.03."], "outcome": "The top is a saddle that was converged on DFT's forces, with a negative curvature along its mode. DFT relaxations from its two sides gave the structures before and after it. Those could stop at 0.05 eV/Å, so either may be a shelf and no true minimum.", "top_above_the_reactants_eV": {"rev-vdW-DF2": 0.12, "r²SCAN+rVV10": 0.1, "optB88-vdW": 0.13, "RPBE": 0.27, "range": "0.17 eV, 110% of their mean size (0.03 eV without RPBE)"}, "reaction_energy_eV": {"rev-vdW-DF2": -0.25, "r²SCAN+rVV10": -0.28, "optB88-vdW": -0.24, "RPBE": -0.16, "range": "0.12 eV, 52% of their mean size (0.04 eV without RPBE)", "signs": "agree"}, "rates": {"about": "By transition-state theory, at kT/h over the highest in free energy of the top and the two sides, with no tunnelling, diffusion or count of equivalent paths. Where two fragments meet, a constant is per site, and is to be multiplied by both coverages. The adsorbate's atoms vibrate harmonically on a rigid slab, with imaginary modes and those under 50 cm⁻¹ raised to that, which understates the entropy of what is loosely bound.", "°C": [200, 300, 400], "forward": {"rev-vdW-DF2_zero_point_change_to_the_top_eV": -0.03, "rev-vdW-DF2_prefactor_over_the_top_at_300_°C_per_s": "4.3e+12", "log10_rate_constant_per_s": {"rev-vdW-DF2": [11.7, 11.9, 12.1], "r²SCAN+rVV10": [11.9, 12.1, 12.2], "optB88-vdW": [11.6, 11.8, 11.9], "RPBE": [10.1, 10.6, 10.9], "range": [1.8, 1.5, 1.3], "range_without_RPBE": [0.3, 0.3, 0.3]}}, "backward": {"rev-vdW-DF2_zero_point_change_to_the_top_eV": -0.07, "rev-vdW-DF2_prefactor_over_the_top_at_300_°C_per_s": "1.2e+13", "log10_rate_constant_per_s": {"rev-vdW-DF2": [9.8, 10.4, 10.9], "r²SCAN+rVV10": [9.7, 10.3, 10.8], "optB88-vdW": [9.8, 10.4, 10.9], "RPBE": [9.2, 9.9, 10.4], "range": [0.6, 0.5, 0.5], "range_without_RPBE": [0.1, 0.1, 0.1]}}}, "in_rev-vdW-DF2": {"apart": {"AlH3Br*": "Al to 4 Al and 1 Ti; H to 2 Ti; H to 1 Al (×2)", "TiBr3*": "Ti to 4 Al and 1 Ti; Br to 1 Al (×3)", "AlH2Br*": "Al to 4 Al and 1 Ti; H to 1 Al; H to 1 Al and 2 Ti", "TiHBr3*": "Ti to 4 Al and 1 Ti; Br to 1 Al (×3); H to 1 Al"}, "along_the_path": {"before": {"eV_against_the_top_on_the_structures_mesh": -0.09, "parting_Al1–H5_Å": 1.78, "forming_H5–Ti6_Å": 3.29, "bonded": "Al to 4 Al and 1 Ti; H to 1 Al and 2 Ti; H to 1 Al (×2); Ti to 4 Al and 1 Ti; Br to 1 Al (×3)"}, "top": {"eV_against_the_top_on_the_structures_mesh": 0.0, "parting_Al1–H5_Å": 2.17, "forming_H5–Ti6_Å": 2.65, "bonded": "Al to 4 Al and 1 Ti; H to 1 Al and 2 Ti; H to 1 Al (×2); Ti to 4 Al and 1 Ti; Br to 1 Al (×3)"}, "after": {"eV_against_the_top_on_the_structures_mesh": -0.44, "parting_Al1–H5_Å": 3.32, "forming_H5–Ti6_Å": 1.85, "bonded": "Al to 4 Al and 1 Ti; H to 1 Al and 2 Ti; H to 1 Al (×2); Ti to 4 Al and 1 Ti; Br to 1 Al (×3)"}}, "at_the_top": {"bonds_to_the_slab_Å": {"Al1–Ti(s)": [2.7], "Al1–Al(s)": [2.75, 2.81, 2.93, 2.97], "H3–Ti(s)": [1.84, 1.86], "H3–Al(s)": [1.88], "H4–Al(s)": [1.82], "H5–Al(s)": [1.7], "Ti6–Ti(s)": [2.73], "Ti6–Al(s)": [2.84, 2.91, 2.95, 2.96], "Br7–Al(s)": [2.55], "Br8–Al(s)": [2.71], "Br9–Al(s)": [2.51]}, "own_bonds_Å": {"Al1–Br2": 2.3, "Al1–H4": 1.78, "Ti6–Br7": 2.55, "Ti6–Br8": 2.48, "Ti6–Br9": 2.6}, "bader_charge_e": -2.77, "bader_charges_e": {"Al1": 1.31, "Br2": -0.76, "H3": -0.85, "H4": -0.81, "H5": -0.76, "Ti6": 1.14, "Br7": -0.68, "Br8": -0.64, "Br9": -0.7}, "work_function_eV": {"clean": 4.29, "with_it": 4.86}, "d_band_centre_of_the_bonded_atoms_when_clean_eV": 1.13, "largest_move_of_a_slab_atom_Å": 0.33, "wavenumbers_cm-1": "527i 28 34 36 47 54 75 88 94 101 112 125 131 163 220 229 233 281 404 598 636 647 1050 1171 1293 1347 1456", "structure_Å": "Al1 0.00 0.00 1.41; Br2 -0.40 -1.29 3.27; H3 0.40 1.31 -0.18; H4 1.30 1.13 1.85; H5 -1.72 1.28 1.71; Ti6 -3.95 2.70 1.55; Br7 -2.11 4.11 2.60; Br8 -5.13 0.77 2.58; Br9 -5.70 4.32 2.60; Ti(s) 0.06 -0.11 -1.29; Al(s) -2.03 1.25 0.04; Al(s) 2.23 1.29 0.29; Al(s) 2.11 -1.53 -0.03; Al(s) -2.03 -1.53 -0.06; Ti(s) 0.13 2.69 -1.40; Ti(s) -4.03 2.70 -1.18; Al(s) -6.10 1.28 0.09; Al(s) -1.88 4.10 0.06; Al(s) -6.13 4.09 0.13"}}, "notes": ["Past the top further bonds part, to give TiHBr3* + AlHBr* + H*, so the path doesn't end at the equation's products, and any backward rate follows only from detailed balance."], "doubts": ["Some of these results are doubtful; see the notes after them."], "notes_on_the_results": {"doubts": ["AlH3Br* is 0.11 eV higher in rev-vdW-DF2 in the lowest pose found with no bond past the usual limit.", "TiBr3* has a moment, but r²SCAN+rVV10 would make the whole slab a magnet. So that method ran without spin, and its energy includes rev-vdW-DF2's change with spin, of -0.00 eV.", "TiBr3* has a moment in RPBE that differs from rev-vdW-DF2's by over 2 μB, so that energy may include the slab's own magnetism.", "AlH2Br* is 0.13 eV higher in rev-vdW-DF2 in the lowest pose found with no bond past the usual limit."]}, "run_times": ["a search for a fragment's poses with the learned potential PET-MAD (89 atoms): 254 s on 16 vCPUs (AMD EPYC).", "a search for a step's saddles with the learned potential PET-MAD (93 atoms): 1,905 s on 16 vCPUs (Intel Xeon).", "rev-vdW-DF2 search for a saddle and its ends in our DFT code, with the learned potential PET-MAD choosing the steps, 6 runs (93 atoms): 110 to 1,201 s each on 16 vCPUs (AMD EPYC, Intel Xeon).", "rev-vdW-DF2 relaxation of a slab in our DFT code (84 atoms): 24 s on 16 vCPUs (AMD EPYC).", "rev-vdW-DF2 single point on a slab in our DFT code, with a search for lower electronic states, 3 runs (84 to 93 atoms): 22 to 632 s each on 16 vCPUs (AMD EPYC).", "r²SCAN+rVV10 single point on a slab in our DFT code, with a search for lower electronic states, 2 runs (84 to 93 atoms): 85 to 125 s each on 16 vCPUs (AMD EPYC).", "optB88-vdW single point on a slab in our DFT code, with a search for lower electronic states, 2 runs (84 to 93 atoms): 35 to 70 s each on 16 vCPUs (AMD EPYC, Intel Xeon).", "RPBE single point on a slab in our DFT code, with a search for lower electronic states, 2 runs (84 to 93 atoms): 26 to 33 s each on 16 vCPUs (AMD EPYC).", "searches for saddles and their ends with a learned potential, and not DFT (93 atoms): 23 s on one shared H100.", "rev-vdW-DF2 force constants of an adsorbate by finite differences in our DFT code, 2 runs (93 atoms): 275 to 339 s each on 16 vCPUs (AMD EPYC)."]}